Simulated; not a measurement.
{"formula": "Sc2NbZn", "space_group": "P4/mmm", "property": "optical response and colour of a metal", "method": {"name": "r²SCAN", "program": "dft", "known_error": "In our tests on 21 metals, its reflectance near 633 nm missed the measured one by 4 percentage points in the median, but by 19 to 28 in copper, TiN and AuAl₂, and in an earlier test by 38 in VN."}, "notes": ["The spectrum is that of independent particles, without local fields or spin–orbit coupling. The free electrons' damping isn't calculated, but taken as 0.1 eV. The transitions between bands are smeared by 0.1 eV, and their lifetimes, which would smooth peaks and dips, are left out.", "A reflectance is a flat surface's at normal incidence, and the colour is that of its mirror reflection in daylight. They and ε are means over polarisations. The film is free-standing and has that mean ε, and the sunlight is AM1.5G. The sphere is far smaller than the wavelength, and a value for a range is a mean over photon energy.", "The lowest plasmon is taken as the first energy at which ε₁ rises through zero with an ε₂ under 2, or under 5 if that zero is sharp. The strongest peak of energy loss can lie far higher. Over 8 eV ε₁ often grazes zero, so the plasmon can be many eV wide, and another zero could have counted. Its energy hasn't been tested against measurement."], "values": {"unscreened_plasma_energy_of_free_electrons_eV": 3.92, "least_unscreened_plasma_energy_over_polarisations_eV": 3.31, "polarisation_of_plasmon_and_onset": "across c", "lowest_plasmon_eV": 15.06, "interband_onset_eV": null, "reflectance_percent": {"450 nm": 50, "550 nm": 54, "633 nm": 55, "650 nm": 55}, "permittivity_at_633_nm": {"ε1": -1.4, "ε2": 18}, "interband_ε2": {"0.5 eV": 72, "0.75 eV": 47, "1 eV": 38, "1.25 eV": 29, "1.5 eV": 23, "2 eV": 18, "3 eV": 14, "5 eV": 7.1}, "plasmonic_quality_−ε1/ε2_at_633_nm": 0.08, "colour_CIELAB": {"L*": 78, "a*": 2, "b*": 4, "C*": 4}, "sunlight_absorbed_by_an_opaque_piece_percent": 40, "daylight_through_a_10_nm_film_percent": 28, "width_of_hyperbolic_range_eV": 0.0, "absorption_of_a_small_sphere_in_water_um2_per_um3": {"400 to 700 nm": 17, "700 to 1350 nm": 5.3}, "mean_interband_ε2_from_800_to_2500_nm": 39}, "structure": {"cell": {"a": 3.12, "c": 8.018}, "sites": [["Sc", "2g", 0, 0, 0.2664], ["Nb", "1c", 0.5, 0.5, 0], ["Zn", "1d", 0.5, 0.5, 0.5]], "relaxed_in": "r²SCAN", "starting_structure": "a calculated one from the Alexandria database"}, "ground_state": {"method": "r²SCAN", "program": "dft", "energy_above_hull_meV_per_atom": 119, "magnetic_order": "none"}, "notes_on_the_results": {"notes": ["The free electrons' plasma energy is 3.92 eV (4.2 across c and 3.3 along c). The plasmon is given for light polarised across c, where the crystal conducts best. That polarisation's ε₁ first rises through zero at 3.41 eV, but with an ε₂ of 10 that is too damped to count as a plasmon. The lowest zero that is sharp, or has little loss, is the plasmon at 15.06 eV.", "For light polarised across c, the ε₂ of the transitions between bands is already over 1 at 0.3 eV, the lowest energy that is looked at, so no onset is given. A clear window, in which it stays under 1 just above the plasmon, is looked for only where the plasmon lies under 5 eV.", "At 633 nm, by axis, ε is −4.3 + 16i across c and 4.4 + 21i along c. Depending on the polarisation, it reflects 56% across c and 51% along c, a contrast of 5 points.", "The absorption of a small sphere of it in water has no strong, clear peak between 0.5 and 5 eV, but rises to 74 μm² per μm³ by 5 eV. The sphere's plasmon needs ε₁ near −3.5 and a small ε₂.", "From 1.49 eV to 2.19 eV, ε₁ is negative for one polarisation and positive for another, and that is the widest of several such stretches. But to count as hyperbolic it has to be larger in size than ε₂ in both, and no such range is 0.05 eV wide. Within that stretch it comes nearest at 1.96 eV, where ε is −4.3 + 16i across c and 4.4 + 21i along c."]}, "run_times": {"this_property": ["r²SCAN single point with independent-particle optics (4 atoms, 768 k-points, 192-point k-mesh for the optics, 64 bands, k·p interpolation between the k-points): 45 s on 4 vCPUs (Intel Xeon)."]}}